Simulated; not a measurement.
{"formula": "VMoB3", "space_group": "Cmcm", "property": "relaxed structure and formation energy", "method": {"name": "r²SCAN", "program": "dft", "known_error": "On alloys and other crystals with few anions or none in our tests, it missed measured formation enthalpies by 0.05 eV per atom and volumes by 1.5% on average. Its competing phases and elements may have used any of our builds. Put on one zero, their energies agreed within 0.13 meV per atom in nine of ten, but about one magnetic run in fifty ended in another state."}, "notes": ["A learned potential took the relaxation's first steps, and DFT finished it. No distortion of lower symmetry was looked for, except any that an order of spins or orbitals brings, so the crystal may be unstable against one.", "The hull is built from a list of measured and predicted phases of these elements, in the same method. Most of those were relaxed by a learned potential and then loosely by DFT, which in a few left the potential's cell as it was.", "In our tests the cohesive energies of 22 transition metals missed by 0.4 eV per atom on average, and a compound carries its elements' errors in proportion.", "The states at the Fermi level are averaged over about 0.1 eV.", "A label such as B1 counts that element's sites, in the structure's order.", "The formation energy is relative to bcc V, bcc Mo and α-rhombohedral B.", "Our list of phases has no other structure of this formula, so none was compared."], "values": {"formation_energy_eV_per_atom": -0.581, "energy_above_hull_meV_per_atom": 94, "cohesive_energy_eV_per_atom": 6.36, "band_gap_eV": 0.0, "states_at_fermi_level_per_eV_per_atom": 0.34, "unenhanced_sommerfeld_coefficient_mJ_per_K2_per_mol_of_atoms": 0.8, "density_g_per_cm3": 6.77, "volume_Å3_per_atom": 8.8, "magnetic_order": "none", "dimensions_of_bonding": 3, "is_polar": false, "nearest_neighbours_Å": {"B–B": 1.75, "V–B": 2.19, "Mo–B": 2.35}, "neighbours": {"V": "7 B (2 at 2.19, 4 at 2.24 and 1 at 2.28 Å), 8 V (4 at 2.77, 2 at 3.02 and 2 at 3.12 Å) and 2 Mo at 2.86 Å", "Mo": "12 B at 2.35 to 2.44 Å, 2 V at 2.86 Å and 6 Mo (2 at 3.02, 2 at 3.12 and 2 at 3.13 Å)", "B1": "2 B at 1.80 Å (114° apart), 5 V (4 at 2.24 and 1 at 2.28 Å) and 2 Mo at 2.44 Å", "B2": "3 B (2 at 1.75 and 1 at 1.82 Å) and 6 Mo (4 at 2.36 and 2 at 2.40 Å)", "B3": "3 B (2 at 1.80 and 1 at 1.82 Å), 2 V at 2.19 Å and 4 Mo at 2.35 Å"}, "lowest_mixture_of_other_formulas": [{"formula": "VB2", "space_group": "P6/mmm", "share_of_atoms": 0.6, "formation_energy_eV_per_atom": -0.774, "structure_is_from": "the Materials Project"}, {"formula": "MoB", "space_group": "I4_1/amd", "share_of_atoms": 0.4, "formation_energy_eV_per_atom": -0.525, "structure_is_from": "the Materials Project"}], "energy_above_that_mixture_meV_per_atom": 94}, "structure": {"cell": {"a": 3.12, "b": 18.671, "c": 3.021}, "sites": [["V", "4c", 0, 0.2039, 0.25], ["Mo", "4c", 0, 0.9265, 0.25], ["B", "4c", 0, 0.3262, 0.25], ["B", "4c", 0, 0.5238, 0.25], ["B", "4c", 0, 0.6215, 0.25]], "relaxed_in": "r²SCAN", "before_relaxation": {"source": "a calculated one from the Alexandria database", "space_group": "Cmcm", "cell": {"a": 3.138, "b": 18.745, "c": 3.037}, "sites": [["V", "4c", 0, 0.204, 0.25], ["Mo", "4c", 0, 0.9261, 0.25], ["B", "4c", 0, 0.3264, 0.25], ["B", "4c", 0, 0.5236, 0.25], ["B", "4c", 0, 0.6213, 0.25]]}}, "notes_on_the_results": {"notes": ["No lower state came from starting with parallel or opposed spins."]}, "run_times": {"relaxation_and_ground_state": ["The learned potential PET-OMat, first guess at the structure, which DFT may not use (10 atoms): 8 s on 4 vCPUs (Intel Xeon).", "r²SCAN single point, 9 runs (10 atoms): from 6 s (480 k-points, light settings) to 18 s (384 k-points, spin-polarised, light settings) on 4 vCPUs, summing to 1.7 min.", "r²SCAN single point, 4 runs (20 atoms, spin-polarised, light settings): from 8 s (196 k-points) to 17 s (240 k-points) on 16 vCPUs (AMD EPYC), summing to 48 s.", "r²SCAN relaxation, 2 runs (10 atoms): 8 s (480 k-points, 7 steps) and 15 s (960 k-points, 4 steps) on 16 vCPUs (AMD EPYC).", "r²SCAN single point with band energies (10 atoms, 640 k-points, bands at 410 k-points): 12 s on 16 vCPUs (AMD EPYC).", "Together these used 29 vCPU-minutes."]}}